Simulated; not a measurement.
{"formula": "C13H14N4O5", "space_group": "P-1", "property": "spin–orbit splittings at the band edges", "method": {"name": "r²SCAN with spin–orbit coupling", "program": "dft", "known_error": "In our tests on 11 semiconductors with no atom heavier than tellurium, r²SCAN's split-off energies were typically 5% under the measured ones (in Carrier and Wei, arXiv:cond-mat/0403409), while its gaps are usually too narrow, and its spin splittings have had only one test against measurement (Sakano et al., arXiv:1205.3005)."}, "notes": ["The bands, and so the gap, were made self-consistent with spin–orbit coupling, with no atom moved.", "The crystal has an inversion, which with time reversal keeps every level twofold, so no band's spins are split.", "Coordinates of k are in the reciprocal axes of the conventional cell.", "The remaining notes are on the crystal's structure and ground state.", "In a crystal of molecules, the gap in r²SCAN+rVV10 was typically 35 to 45% narrower than by G₀W₀ in our tests."], "structure": {"cell": {"a": 7.538, "b": 8.137, "c": 10.721, "alpha": 96.91, "beta": 91.55, "gamma": 102.66}, "sites": [["C", "2i", 0.0092, 0.3362, 0.2855], ["C", "2i", 0.0636, 0.9234, 0.8451], ["C", "2i", 0.0791, 0.588, 0.7962], ["C", "2i", 0.1555, 0.8578, 0.9313], ["C", "2i", 0.1615, 0.6832, 0.9111], ["C", "2i", 0.2269, 0.8971, 0.4466], ["C", "2i", 0.2612, 0.4378, 0.97], ["C", "2i", 0.2697, 0.7319, 0.4395], ["C", "2i", 0.2897, 0.0058, 0.5642], ["C", "2i", 0.3416, 0.7184, 0.1069], ["C", "2i", 0.3634, 0.6811, 0.5324], ["C", "2i", 0.3875, 0.9548, 0.6578], ["C", "2i", 0.4257, 0.7953, 0.6425], ["H", "2i", 0.0551, 0.0551, 0.8544], ["H", "2i", 0.0718, 0.4009, 0.375], ["H", "2i", 0.0843, 0.1131, 0.3224], ["H", "2i", 0.0898, 0.4582, 0.7691], ["H", "2i", 0.1292, 0.3537, 0.9403], ["H", "2i", 0.2242, 0.9412, 0.0126], ["H", "2i", 0.2238, 0.6481, 0.3531], ["H", "2i", 0.2552, 0.7902, 0.1599], ["H", "2i", 0.3122, 0.3987, 0.055], ["H", "2i", 0.3532, 0.425, 0.8944], ["H", "2i", 0.3882, 0.6372, 0.1678], ["H", "2i", 0.3888, 0.5545, 0.5237], ["H", "2i", 0.4343, 0.0406, 0.7428], ["H", "2i", 0.4597, 0.8084, 0.0785], ["O", "2i", 0.1404, 0.9338, 0.3563], ["O", "2i", 0.2013, 0.239, 0.503], ["O", "2i", 0.2723, 0.2416, 0.7001], ["O", "2i", 0.4232, 0.154, 0.1624], ["O", "2i", 0.4375, 0.3966, 0.2766], ["N", "2i", 0.0196, 0.1729, 0.2599], ["N", "2i", 0.2421, 0.6125, 0.997], ["N", "2i", 0.252, 0.1713, 0.5904], ["N", "2i", 0.4723, 0.2539, 0.2602]], "relaxed_in": "r²SCAN+rVV10", "starting_structure": "a measured one from the Crystallography Open Database"}, "values": {"r²SCAN_gap_without_the_coupling_eV": 2.21, "r²SCAN_gap_with_the_coupling_eV": 2.22, "valence_top_at": "near k = (0.1, 0.23, −0.06)", "conduction_bottom_at": "near k = (0.25, −0.46, 0.54)", "valence_spin_splitting_meV": 0, "valence_spin_splitting_coefficient_α_eV_Å": 0, "conduction_spin_splitting_meV": 0, "conduction_spin_splitting_coefficient_α_eV_Å": 0}, "ground_state": {"method": "r²SCAN+rVV10", "program": "dft", "energy_above_hull_meV_per_atom": 383, "magnetic_order": "none"}, "notes_on_the_results": {"notes": ["Without the coupling, neither edge is a threefold level that lies clear of the other bands, so no split-off energy is given."]}, "run_times": {"this_property": ["r²SCAN single point, 2 runs (72 atoms): 14 s (64 k-points) and 16 s (18 k-points) on 16 vCPUs.", "r²SCAN single point with band energies, 3 runs (72 atoms, 18 k-points): from 8 s (bands at 15 k-points) to 29 s (bands at 45 k-points) on 16 vCPUs, summing to 56 s.", "r²SCAN+SOC single point with band energies (72 atoms, 18 k-points, with a search for the band edges over many further k-points): 43 s on 16 vCPUs (Intel Xeon).", "Together these used 34 vCPU-minutes."]}}